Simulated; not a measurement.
{"formula": "CsCuZrBr6", "space_group": "C2", "property": "band gap", "method": {"name": "HSE06, without phonons or spin–orbit coupling, but for the values that name the coupling", "program": "dft", "known_error": "In our tests on nine compounds of Cu with an early transition metal, HSE06 was usually too wide, by 0.3 eV on average, and in two such oxides of Ag it was within 0.25."}, "notes": ["Coordinates of k are in the reciprocal axes of the conventional cell.", "The remaining notes are on the crystal's structure and ground state.", "r²SCAN binds monovalent Cu in halides too weakly against divalent Cu and the metal, by 0.3 to 0.5 eV for each Cu atom in our tests against measurement. So it makes the real CuCl, CuBr and CuI unstable, and halides with less Cu too stable."], "values": {"band_gap_eV": 3.05, "gap_type": "direct", "valence_top_at": "zone-boundary point k = (0, 1, 0.5)", "conduction_bottom_at": "zone-boundary point k = (0, 1, 0.5)", "least_direct_gap_eV": 3.05, "band_gap_with_spin_orbit_eV": 3.04}, "structure": {"cell": {"a": 6.34, "b": 12.733, "c": 7.959, "beta": 94.09}, "sites": [["Cs", "2a", 0, 0, 0], ["Cu", "2b", 0, 0.4849, 0.5], ["Zr", "2b", 0, 0.7288, 0.5], ["Br", "4c", 0.2272, 0.589, 0.3443], ["Br", "4c", 0.2353, 0.8719, 0.3517], ["Br", "4c", 0.2388, 0.238, 0.2324]], "relaxed_in": "r²SCAN+rVV10", "starting_structure": "a calculated one from the Alexandria database"}, "ground_state": {"method": "r²SCAN+rVV10", "program": "dft", "energy_above_hull_meV_per_atom": 71, "band_gap_eV": 1.97, "magnetic_order": "none"}, "notes_on_the_results": {"notes": ["The conduction bands are as low at the zone-boundary point k = (0, 1, 0), to within 0.01 eV.", "The gap with spin–orbit coupling is HSE06's, less the 0.01 eV that the coupling takes from the gap in r²SCAN on this structure."]}, "run_times": {"this_property": ["HSE06 single point with band energies (9 atoms, 36 k-points, bands at 6 k-points): 24 s on 16 vCPUs (Intel Xeon).", "r²SCAN single point, 2 runs (9 atoms): 14 s (36 k-points) and 35 s (120 k-points) on 4 vCPUs (Intel Xeon).", "r²SCAN single point with band energies, 2 runs (9 atoms, 36 k-points): 24 s (bands at 30 k-points) and 39 s (bands at 68 k-points) on 4 vCPUs (Intel Xeon).", "r²SCAN+SOC single point with band energies (9 atoms, 36 k-points, with a search for the band edges over many further k-points): 68 s on 16 vCPUs (Intel Xeon).", "Together these used 32 vCPU-minutes.", "Of these, the runs added for a study of the band edges with spin–orbit coupling (methods run: r²SCAN, r²SCAN+SOC) used 26 vCPU-minutes.", "A calculation may also rest on runs that weren't added for it."]}}